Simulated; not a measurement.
{"material": "amorphous SiO₂/largely crystalline HfO₂ with an oxide layer of Eu, at 3.6×10¹⁴ cations/cm²", "family": "thinner and thicker dipole layers between amorphous silica and largely crystalline hafnia", "design": {"dopant": "Eu", "codopant": null, "share": 50, "cations": 4}, "added_cations_1e14_per_cm2": {"Eu": 3.63}, "method": "Learned potentials made this structure. NEP89 quenched the two films, and PET-MAD relaxed them, and then, with every mass set to 25 u, melted the middle of the stack at 5000 K, held it at 3200 K for 4.5 ps, cooled it to 1400 K in 9 ps and then to 100 K, and relaxed it. r²SCAN in VASP at 420 eV (PAW, Γ point, dipole correction) then relaxed it for up to 12 steps, towards 0.12 eV/Å. Atoms tagged 0 stayed where the potentials put them, and those tagged 2 moved as one body. A threshold shift is the vacuum step of a blank, which is the same stack with a layer of HfO₂, less this stack's. The learned potential is poor for open 4f shells, so it melted Y in place of Eu, and only the DFT relaxation tells the two apart. There Eu is trivalent, with its 4f electrons held in the core, so their levels are left out of the gap. Our DFT code has no PAW file of Eu, Gd or Yb with 4f in the core, so VASP calculated these cells. The undoped ones are our DFT code's. The blank's layer has as many cations as this one. What HSE06 adds to the blank is taken from a blank with eight. No cell was tested for whether bonds still join the silica to the hafnia.", "check_against_measurements": "At this dose the method failed its check. With La, Al and Y, mean shifts from the blank were 0.165 V off, where predicting no shift gives 0.166, though the three came out in the measured order. From the stack with no layer, which wasn't the check's zero, they were 0.05 V off. The measured values were interpolated or scaled from other doses, and the other elements and quantities are unchecked at this one. No measured shift was compared for Eu.", "limits": "There is no silicon channel, gate metal or fixed charge, and the layer was put at the interface by hand. The potentials have no explicit long-range electrostatics. PET-MAD's energies favour large dipoles more than r²SCAN's do, so it probably exaggerates differences between layers. The slab's free faces can set its gap. The melt's height is fixed by an assumed volume for each oxide, which the added thickness mostly repeats.", "note": "This is one small glass. Its step scatters from glass to glass by 0.6 to 1.2 V, depending on the layer, so only the mean of many is a prediction. A state's shares are of its weight inside VASP's PAW spheres, and another division would give other shares.", "zero_of_the_shifts": "The blank only adds HfO₂ to HfO₂, which should shift nothing, yet its vacuum step lies 0.21 ± 0.05 V from that of the stack with no layer, for an unknown cause. So the zero of these shifts is unsure by about that much, and those from the blank were mostly more negative than the measured ones.", "threshold_shift_of_all_cells_V": {"mean": -0.26, "standard_error": 0.078, "cells": 127, "mean_from_the_stack_with_no_layer": -0.049}, "r2SCAN": {"vacuum_step_hafnia_less_silica_eV": -1.49, "slab_gap_eV": 4.129, "highest_filled_state_shares": {"Si": 0.0, "O": 0.94, "Hf": 0.05, "Eu": 0.01}, "lowest_empty_state_shares": {"Si": 0.0, "O": 0.15, "Hf": 0.83, "Eu": 0.02}, "threshold_shift_V": -0.674, "largest_force_left_eV_per_angstrom": 0.098, "dopants": {"Eu": {"effective_coordination_number": 5.45, "oxygen_bond_angstrom": 2.325, "share_of_its_oxygens_on_Si": 0.55, "share_of_its_oxygens_on_Hf": 0.75}}, "Si_O_Si_bridges": 42, "oxygens_on_one_Si": 13, "O_O_bonds": 0}, "structure_from_the_learned_potentials": {"cell_angstrom": [10.5, 10.5, 28.0], "elements": "Si Si O O Si O Si O O O O O Si O O O Si O O O O Si O O Si O O O O O Si O O O O O O Si O O Si O O O Si O O O O O O Si O Si O O O Si O Si Si O Si Si Si Si Si O Si O Si O O O O Hf O Hf O O Hf O O Hf Hf Hf O Hf Hf O Hf O O O O O O O O Hf Hf O O O Hf Hf O Hf O O O O O Hf O O Hf Hf O O O Hf O O O O O Hf O O O Hf Hf O O O O Hf Hf Hf O O O O O Eu O O Eu O O Eu O Eu", "tags": "1110110010101001010011110011100110001110111001110010000001111010000001102221222211111211211112222121222122122211211222111121112111222122112121211111111111", "positions_angstrom": [[0.455, 8.306, 10.778], [3.344, 3.286, 16.192], [9.584, 7.859, 9.972], [8.092, 8.083, 7.837], [0.218, 2.738, 9.191], [0.098, 9.431, 11.937], [3.524, 4.917, 7.863], [3.116, 3.634, 6.918], [1.627, 8.941, 9.811], [4.098, 6.416, 5.371], [3.318, 2.718, 11.141], [0.769, 2.7, 5.942], [0.601, 9.327, 13.49], [2.774, 8.664, 6.341], [2.64, 6.227, 7.504], [7.693, 1.921, 9.689], [5.498, 5.743, 6.003], [0.832, 3.847, 10.254], [1.29, 6.825, 5.415], [4.812, 10.078, 5.935], [4.197, 8.206, 10.167], [2.419, 4.07, 10.764], [4.537, 0.461, 15.059], [3.445, 0.16, 10.788], [6.309, 0.128, 6.129], [5.06, 5.32, 7.51], [5.936, 9.076, 11.909], [6.523, 6.923, 10.511], [3.244, 4.663, 9.461], [6.863, 2.955, 7.572], [2.055, 2.389, 6.898], [5.139, 1.824, 9.373], [4.634, 6.769, 12.402], [10.346, 6.828, 7.756], [1.585, 2.335, 8.456], [8.13, 5.674, 8.85], [2.228, 9.277, 13.559], [8.679, 1.574, 10.884], [6.899, 0.4, 13.72], [6.619, 6.899, 5.947], [7.849, 4.105, 12.414], [10.122, 1.555, 10.146], [9.714, 3.874, 19.021], [3.594, 10.123, 8.37], [2.75, 7.057, 6.11], [8.654, 5.502, 11.63], [6.779, 4.285, 11.033], [8.04, 0.174, 11.431], [6.418, 1.572, 5.37], [9.166, 7.465, 5.515], [8.658, 2.709, 12.023], [3.431, 10.082, 6.764], [10.021, 4.987, 6.005], [7.791, 7.989, 6.23], [2.642, 0.963, 6.4], [6.151, 4.342, 5.396], [6.517, 0.387, 7.714], [5.283, 7.676, 11.278], [2.269, 4.793, 12.212], [3.182, 9.41, 9.779], [4.297, 1.522, 10.709], [9.66, 3.036, 7.925], [7.474, 5.614, 10.415], [9.029, 7.041, 8.676], [10.364, 6.546, 6.145], [6.956, 3.012, 5.939], [6.589, 1.735, 8.6], [8.534, 3.008, 5.543], [9.867, 3.431, 6.35], [8.737, 4.53, 13.874], [6.622, 10.479, 12.185], [7.341, 9.453, 5.677], [5.987, 7.36, 22.624], [8.379, 9.109, 20.617], [3.179, 0.359, 22.572], [3.561, 9.214, 15.008], [5.658, 2.11, 20.813], [9.796, 0.356, 21.102], [5.986, 0.36, 22.624], [3.13, 9.111, 20.615], [0.668, 7.334, 16.118], [7.215, 9.784, 17.043], [2.072, 9.176, 16.332], [3.039, 1.92, 18.598], [7.433, 4.097, 15.398], [7.13, 9.109, 22.201], [9.899, 5.986, 16.702], [8.811, 5.645, 18.325], [4.545, 7.36, 21.097], [1.638, 6.181, 14.739], [3.078, 9.013, 18.305], [4.636, 9.197, 16.994], [9.209, 1.536, 16.552], [5.658, 5.609, 20.812], [3.129, 2.111, 20.615], [0.737, 0.356, 22.627], [3.129, 5.613, 20.615], [1.927, 7.188, 17.895], [8.427, 3.861, 22.576], [6.189, 7.526, 16.224], [1.882, 5.607, 22.202], [5.986, 3.861, 22.626], [0.407, 9.108, 20.814], [10.394, 8.006, 14.213], [7.132, 5.609, 22.202], [1.882, 2.107, 22.202], [6.533, 2.208, 15.661], [7.131, 2.109, 22.203], [0.737, 3.858, 22.63], [3.178, 3.859, 22.57], [7.87, 4.065, 17.349], [4.325, 7.297, 18.91], [8.379, 2.111, 20.618], [5.678, 0.668, 17.137], [3.85, 3.265, 14.634], [3.179, 7.36, 22.573], [9.794, 7.357, 21.102], [4.546, 3.861, 21.098], [6.233, 5.586, 15.622], [7.412, 7.182, 17.872], [4.374, 7.443, 15.126], [3.216, 5.722, 18.487], [0.407, 5.608, 20.816], [3.358, 4.854, 16.622], [9.872, 9.026, 16.791], [1.98, 2.525, 16.768], [0.406, 2.108, 20.817], [5.446, 1.976, 14.037], [3.778, 3.85, 19.05], [1.889, 0.243, 18.429], [0.738, 7.357, 22.627], [1.883, 9.106, 22.201], [9.795, 3.857, 21.103], [6.527, 3.62, 13.433], [8.428, 7.36, 22.577], [8.428, 0.358, 22.575], [9.703, 7.396, 19.037], [8.619, 8.996, 18.406], [4.546, 0.361, 21.099], [8.598, 2.219, 18.338], [5.657, 9.11, 20.811], [9.472, 0.339, 18.932], [8.379, 5.612, 20.617], [0.048, 0.055, 14.42], [5.459, 1.236, 11.931], [8.443, 9.956, 15.13], [7.293, 8.198, 14.871], [4.386, 0.393, 18.881], [0.215, 5.786, 13.005], [6.774, 1.599, 18.405], [4.356, 2.314, 17.066], [3.671, 5.642, 13.941], [0.969, 7.025, 11.553], [0.596, 0.545, 16.623]]}, "structure_after_r2SCAN": {"cell_angstrom": [10.5, 10.5, 28.0], "elements": "Si Si O O Si O Si O O O O O Si O O O Si O O O O Si O O Si O O O O O Si O O O O O O Si O O Si O O O Si O O O O O O Si O Si O O O Si O Si Si O Si Si Si Si Si O Si O Si O O O O Hf O Hf O O Hf O O Hf Hf Hf O Hf Hf O Hf O O O O O O O O Hf Hf O O O Hf Hf O Hf O O O O O Hf O O Hf Hf O O O Hf O O O O O Hf O O O Hf Hf O O O O Hf Hf Hf O O O O O Eu O O Eu O O Eu O Eu", "tags": "1110110010101001010011110011100110001110111001110010000001111010000001102221222211111211211112222121222122122211211222111121112111222122112121211111111111", "positions_angstrom": [[0.473, 8.251, 10.686], [3.4, 3.121, 16.008], [9.555, 7.876, 9.956], [8.092, 8.083, 7.837], [0.209, 2.71, 9.179], [0.165, 9.38, 11.842], [3.524, 4.917, 7.863], [3.116, 3.634, 6.918], [1.622, 8.899, 9.708], [4.098, 6.416, 5.371], [3.305, 2.651, 11.088], [0.769, 2.7, 5.942], [0.738, 9.226, 13.356], [2.774, 8.664, 6.341], [2.64, 6.227, 7.504], [7.708, 1.836, 9.672], [5.498, 5.743, 6.003], [0.811, 3.813, 10.251], [1.29, 6.825, 5.415], [4.812, 10.078, 5.935], [4.185, 8.147, 10.061], [2.415, 4.011, 10.726], [4.579, 0.307, 14.853], [3.441, 0.097, 10.769], [6.309, 0.128, 6.129], [5.06, 5.32, 7.51], [5.916, 8.993, 11.799], [6.499, 6.849, 10.426], [3.235, 4.637, 9.447], [6.863, 2.955, 7.572], [2.055, 2.389, 6.898], [5.12, 1.827, 9.323], [4.621, 6.687, 12.275], [10.346, 6.828, 7.756], [1.585, 2.335, 8.456], [8.13, 5.674, 8.85], [2.349, 9.088, 13.379], [8.713, 1.461, 10.833], [6.916, 0.27, 13.594], [6.619, 6.899, 5.947], [7.844, 4.0, 12.331], [10.15, 1.48, 10.092], [9.828, 3.731, 18.787], [3.594, 10.123, 8.37], [2.75, 7.057, 6.11], [8.611, 5.429, 11.592], [6.788, 4.175, 10.927], [8.081, 0.04, 11.34], [6.418, 1.572, 5.37], [9.166, 7.465, 5.515], [8.658, 2.593, 11.973], [3.431, 10.082, 6.764], [10.021, 4.987, 6.005], [7.791, 7.989, 6.23], [2.642, 0.963, 6.4], [6.151, 4.342, 5.396], [6.517, 0.387, 7.714], [5.261, 7.604, 11.166], [2.28, 4.709, 12.178], [3.171, 9.363, 9.737], [4.285, 1.464, 10.644], [9.66, 3.036, 7.925], [7.451, 5.547, 10.37], [9.029, 7.041, 8.676], [10.364, 6.546, 6.145], [6.956, 3.012, 5.939], [6.589, 1.735, 8.6], [8.534, 3.008, 5.543], [9.867, 3.431, 6.35], [8.743, 4.382, 13.79], [6.638, 10.374, 12.058], [7.341, 9.453, 5.677], [6.104, 7.211, 22.37], [8.497, 8.96, 20.363], [3.297, 0.21, 22.318], [3.649, 9.056, 14.843], [5.775, 1.961, 20.559], [9.914, 0.207, 20.848], [6.104, 0.211, 22.37], [3.247, 8.962, 20.361], [0.758, 7.212, 16.009], [7.286, 9.571, 16.787], [2.17, 9.005, 16.174], [3.155, 1.76, 18.387], [7.462, 3.928, 15.29], [7.248, 8.96, 21.948], [9.97, 5.83, 16.485], [8.906, 5.499, 18.112], [4.662, 7.211, 20.843], [1.725, 6.119, 14.651], [3.188, 8.87, 18.095], [4.728, 9.072, 16.793], [9.23, 1.482, 16.333], [5.775, 5.46, 20.558], [3.246, 1.962, 20.361], [0.855, 0.207, 22.374], [3.246, 5.464, 20.361], [2.05, 7.016, 17.72], [8.545, 3.712, 22.322], [6.294, 7.389, 16.04], [2.0, 5.458, 21.948], [6.104, 3.712, 22.372], [0.525, 8.959, 20.56], [10.472, 7.943, 14.094], [7.249, 5.46, 21.948], [2.0, 1.958, 21.948], [6.567, 2.065, 15.497], [7.249, 1.96, 21.949], [0.854, 3.709, 22.376], [3.295, 3.71, 22.316], [7.884, 3.93, 17.236], [4.458, 7.147, 18.671], [8.496, 1.962, 20.364], [5.778, 0.503, 16.916], [3.842, 3.046, 14.441], [3.296, 7.211, 22.319], [9.912, 7.208, 20.848], [4.663, 3.712, 20.844], [6.274, 5.425, 15.531], [7.521, 7.034, 17.678], [4.492, 7.32, 14.987], [3.367, 5.57, 18.252], [0.524, 5.458, 20.562], [3.467, 4.699, 16.393], [9.951, 8.868, 16.609], [2.04, 2.428, 16.648], [0.524, 1.959, 20.563], [5.472, 1.843, 13.888], [3.943, 3.7, 18.809], [2.031, 0.084, 18.26], [0.856, 7.208, 22.373], [2.001, 8.957, 21.947], [9.912, 3.708, 20.849], [6.504, 3.534, 13.328], [8.545, 7.211, 22.323], [8.546, 0.209, 22.321], [9.803, 7.255, 18.802], [8.687, 8.836, 18.176], [4.664, 0.212, 20.845], [8.66, 2.097, 18.125], [5.774, 8.961, 20.558], [9.583, 0.2, 18.674], [8.496, 5.462, 20.363], [0.23, -0.026, 14.274], [5.503, 1.152, 11.806], [8.571, 9.721, 14.842], [7.394, 7.929, 14.627], [4.507, 0.244, 18.664], [0.241, 5.67, 12.925], [6.876, 1.386, 18.19], [4.422, 2.122, 16.836], [3.774, 5.48, 13.855], [0.972, 6.937, 11.41], [0.641, 0.444, 16.488]]}, "run_times": ["melt and quench of 2 cells with the learned potential PET-MAD, 64 runs (154 atoms): 1,886 to 5,614 s each on 4 vCPUs (AMD EPYC, Intel Xeon).", "r²SCAN relaxation in VASP, 127 runs (154 atoms): 874 to 3,984 s each on 16 vCPUs (AMD EPYC, Intel Xeon).", "HSE06 single point in VASP, 4 runs (154 atoms): 1,485 to 1,872 s each on 16 vCPUs (AMD EPYC, Intel Xeon)."]}